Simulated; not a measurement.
{"formula": "AgMgIrF6", "space_group": "P-31c", "property": "electric field gradients and quadrupole couplings", "method": {"name": "r²SCAN", "program": "dft", "known_error": "These runs use's own PAW data, which differ from the ground state's."}, "notes": ["The gradients are for atoms at rest. Vzz is the tensor's principal value of largest size. A coupling is the size of eQVzz/h, for the isotope's tabulated quadrupole moment Q (Stone, IAEA, INDC(NDS)-0833, 2021).", "Spin–orbit coupling is left out, which can move the gradients at and beside Ir. In our tests it moved some heavy elements' by next to nothing, and Bi's in Bi₂Se₃ by over half.", "The remaining notes are on the crystal's structure and ground state.", "r²SCAN puts Cu's and Ag's filled d levels too high, so such a compound's gap is typically 1 to 2 eV too narrow, and can close.", "With spin–orbit coupling a gap in r²SCAN is usually too narrow, so it needn't be nearer the real one than the gap without."], "values": {"sites": {"Ag": {"Vzz_1e21_V_per_m2": -2.76, "asymmetry": 0.0}, "Mg": {"Vzz_1e21_V_per_m2": 0.75, "asymmetry": 0.0, "isotope": "25Mg", "quadrupole_coupling_size_MHz": 3.59, "highest_NQR_line_MHz": 1.08}, "Ir": {"Vzz_1e21_V_per_m2": -3.6, "asymmetry": 0.0, "Vzz_axis": "along c", "isotope": "191Ir", "quadrupole_coupling_size_MHz": 71.1, "highest_NQR_line_MHz": 35.5}, "F": {"Vzz_1e21_V_per_m2": 13.9, "asymmetry": 0.51}}}, "structure": {"cell": {"a": 5.311, "c": 10.401}, "sites": [["Ag", "2b", 0, 0, 0], ["Mg", "2c", "1/3", "2/3", 0.25], ["Ir", "2d", "2/3", "1/3", 0.25], ["F", "12i", 0.0028, 0.3584, 0.1488]], "relaxed_in": "r²SCAN", "starting_structure": "a calculated one from the Alexandria database"}, "ground_state": {"method": "r²SCAN", "program": "dft", "energy_above_hull_meV_per_atom": 59, "magnetic_order": "none"}, "notes_on_the_results": {"notes": ["By Löwdin's projections in the DFT code, Ir's d orbitals hold 7.16 electrons, and dxy + dx²−y² − (dxz + dyz)/2 − dz² is −0.18, with z along the axis of Vzz. These counts move charge from anions to cations, so they compare only between sites with like neighbours, and to about 0.03 electron. A positive imbalance makes Vzz more positive, but uneven p orbitals, which aren't counted, often outweigh it.", "The gradient at Ir is less sure than the known error says."]}, "run_times": {"this_property": ["r²SCAN single point with electric field gradients (18 atoms, 196 k-points): 34 s on 4 vCPUs (Intel Xeon).", "r²SCAN single point (18 atoms, 196 k-points): 20 s on 4 vCPUs (AMD EPYC).", "Together these used 3.6 vCPU-minutes."]}}